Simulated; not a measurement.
{"material": "SrGe on 6H-SiC(000-1)", "family": "contacts to silicon carbide", "design": {"semiconductor": "6H-SiC", "face": "(000-1)", "contact": "SrGe"}, "name": "SrGe on 6H-SiC(000-1)", "semiconductor": "6H-SiC", "semiconductor_face": "(000-1)", "contact": "SrGe", "contact_structure": "relaxed from COD 2311053", "contact_space_group": "Cmcm", "spin": "none, so any magnetic order is left out", "terminating_element": null, "segregated_element": null, "method": "Periodic cells of alternating semiconductor and contact, each with two interfaces and its own orientation of the contact, which takes the strain. The learned potential PET-MAD chose each cell's endings and arrangement. Our DFT code then relaxed all but the semiconductor's middle in r²SCAN (PAW, 480 eV). A barrier joins r²SCAN's Fermi level to the bulk's HSE06 band edges through the electrostatic potential in that middle, with spin–orbit coupling in the valence edge. It is the named face's, and the interface energy is the mean of that face's and the opposite one's. The interface energy is against the bulk semiconductor and the strained contact, whose strain energy is the learned potential's, at the chemical potentials given, which are in the middle of any range that is left free, and against the pure element for any added atoms. That with no reservoir has each cell at the potentials that favour it least, of those that the two crystals allow. A relaxation has settled once its forces are under 0.12 eV/Å and the next step promises under 0.03 eV, or once they are under 0.35 eV/Å and two steps have gained under 0.03 eV.", "check_against_measurements": {"summary": "This method failed its comparison with measurements on such contacts. Against 8 published barriers of cleanly laid or reacted contacts on bare 6H-SiC, it was 0.39 eV off (root mean square), and 0.18 eV too high on average. Seven more, on oxygen-covered 3C-SiC, were 0.71 eV too low. Over all 15, the difference between two contacts was 0.51 eV off, which is worse than the 0.41 eV of predicting none, and had the right sign in only 12 of 23 pairs that differ by 0.2 eV or more. Most compounds, and interface energies, are unchecked. The calculated gaps are 0.11 to 0.14 eV under the measured ones in Hara's thesis (Kyoto University). So these values are this method's, and aren't known to be a real contact's.", "properties": {}}, "notes": ["with one cell, the barrier is that of the arrangement found, and another search could give a different one", "on this polar face the barrier is rough, as the potential's slope in the semiconductor's middle is followed in a straight line to the face", "every interface is clean and at 0 K; the search lets the outer 3 to 4 Å of each crystal mix, which for a reactive metal can take up most or all of the contact, as that may be only 11 Å thick", "the search is short and can miss the lowest arrangement, and the barriers have no image lowering or band bending", "the k-mesh is shifted to leave out the zone's centre, so states at a band's very edge aren't sampled; a negative barrier means that the Fermi level lies in the band, and its size is rough", "VASP supplied the band edges' small steps from the k-mesh to the true extrema, and the spin–orbit shift", "the search could add or remove outer atoms, so the element that meets the contact needn't be the one that usually ends this face"], "electron_barrier_eV": 1.66, "hole_barrier_eV": 1.25, "hse06_band_gap_eV": 2.91, "interface_energy_J_per_m2": 1.7, "interface_energy_with_no_reservoir_J_per_m2": 2.12, "values_are": "means over the cells", "cells_without_a_result": 0, "barrier_standard_error_eV": 0.27, "barrier_standard_error_is": "from the 0.27 eV by which such a contact's cells usually scatter", "chemical_potentials_against_the_elements_eV": {"Si": -0.36, "C": -0.36, "Sr": -0.73, "Ge": -0.73}, "cells": [{"contact_face": "(010)", "contact_strains_percent": [-4.5, -4.5], "area_angstrom2": 73.8, "formula": "C72Ge20Si79Sr22", "electron_barrier_eV": 1.66, "hole_barrier_eV": 1.25, "interface_energy_J_per_m2": 1.7, "rough_electron_barrier_at_the_opposite_face_eV": 0.53, "k_mesh": [4, 4, 1], "largest_force_eV_per_angstrom": 0.101, "relaxation_settled": true, "thickest_mixed_layer_angstrom": 0.0, "contact_atoms": 42, "contact_atoms_over_3.6_angstrom_from_the_semiconductors": 30, "structure_from_the_learned_potential": {"lattice_angstrom": [[9.23, 0.0, 0.0], [4.615, 7.993, 0.0], [4.433, 2.546, 38.123]], "species": ["Sr", "Sr", "Sr", "Sr", "Ge", "Ge", "Ge", "Ge", "Si", "Si", "Si", "Si", "Si", "Si", "Si", "Si", "Si", "C", "C", "C", "C", "C", "C", "C", "C", "C", "Si", "Si", "Si", "Si", "Si", "Si", "Si", "Si", "Si", "C", "C", "C", "C", "C", "C", "C", "C", "C", "Si", "Si", "Si", "Si", "Si", "Si", "Si", "Si", "Si", "C", "C", "C", "C", "C", "C", "C", "C", "C", "Si", "Si", "Si", "Si", "Si", "Si", "Si", "Si", "Si", "C", "C", "C", "C", "C", "C", "C", "C", "C", "Si", "Si", "Si", "Si", "Si", "Si", "Si", "Si", "Si", "C", "C", "C", "C", "C", "C", "C", "C", "C", "Si", "Si", "Si", "Si", "Si", "Si", "Si", "Si", "Si", "C", "C", "C", "C", "C", "C", "C", "C", "C", "Si", "Si", "Si", "Si", "Si", "Si", "Si", "Si", "Si", "C", "C", "C", "C", "C", "C", "C", "C", "C", "Si", "Si", "Si", "Si", "Si", "Si", "Si", "Si", "Si", "C", "C", "C", "C", "C", "C", "C", "C", "C", "Si", "Si", "Si", "Si", "Si", "Si", "Si", "Sr", "Sr", "Sr", "Sr", "Sr", "Sr", "Ge", "Ge", "Ge", "Ge", "Ge", "Ge", "Ge", "Ge", "Sr", "Sr", "Sr", "Sr", "Sr", "Sr", "Sr", "Sr", "Ge", "Ge", "Ge", "Ge", "Ge", "Ge", "Ge", "Ge", "Sr", "Sr", "Sr", "Sr"], "cartesian_positions_angstrom": [[8.983, 6.024, -13.325], [2.011, 2.108, -13.323], [5.639, 3.896, -13.307], [7.728, 0.283, -13.3], [5.952, 6.989, -12.992], [3.009, 5.295, -12.403], [8.474, 3.12, -12.602], [4.72, 0.955, -12.372], [6.128, 7.094, -10.57], [12.309, 6.992, -10.38], [4.518, 4.501, -10.378], [6.091, 1.742, -10.412], [7.746, 4.384, -10.47], [9.204, 1.855, -10.466], [10.801, 4.461, -10.39], [9.252, 7.2, -10.293], [3.168, 1.753, -10.294], [7.684, 0.862, -9.9], [6.127, 3.563, -9.901], [7.698, 6.215, -9.904], [1.537, 0.901, -9.904], [3.077, 3.535, -9.708], [10.75, 6.23, -9.708], [4.642, 6.235, -9.73], [9.255, 3.57, -9.72], [4.639, 0.905, -9.564], [6.14, 3.558, -7.914], [7.688, 0.877, -7.914], [7.693, 6.214, -7.922], [1.533, 0.894, -7.921], [3.076, 3.548, -7.827], [10.762, 6.221, -7.827], [4.624, 6.223, -7.86], [9.239, 3.56, -7.852], [4.622, 0.894, -7.743], [7.68, 2.66, -7.302], [9.231, 0.014, -7.284], [6.166, 5.326, -7.284], [3.079, 5.332, -7.246], [7.668, 7.982, -7.264], [4.623, 2.686, -7.221], [10.79, 7.992, -7.22], [9.218, 5.336, -7.248], [1.538, 2.653, -7.248], [0.002, 0.008, -5.363], [1.538, 2.658, -5.347], [3.079, 5.33, -5.344], [3.064, -0.008, -5.35], [4.621, 2.678, -5.33], [6.16, 5.327, -5.363], [6.167, -0.001, -5.33], [7.687, 2.662, -5.369], [9.224, 5.333, -5.347], [7.698, 0.892, -4.723], [9.226, 3.551, -4.733], [10.769, 6.214, -4.719], [1.536, 0.886, -4.722], [3.074, 3.554, -4.719], [4.62, 6.221, -4.735], [4.612, 0.887, -4.728], [6.161, 3.556, -4.723], [7.687, 6.215, -4.722], [7.692, 0.888, -2.831], [9.23, 3.553, -2.831], [10.768, 6.217, -2.831], [1.538, 0.888, -2.831], [3.077, 3.553, -2.831], [4.615, 6.217, -2.831], [4.615, 0.888, -2.831], [6.153, 3.553, -2.831], [7.692, 6.217, -2.831], [6.153, 1.776, -2.204], [7.692, 4.441, -2.204], [9.23, 7.105, -2.204], [9.23, 1.776, -2.204], [10.768, 4.441, -2.204], [12.307, 7.105, -2.204], [3.077, 1.776, -2.204], [4.615, 4.441, -2.204], [6.153, 7.105, -2.204], [6.153, 1.776, -0.317], [7.692, 4.441, -0.317], [9.23, 7.105, -0.317], [9.23, 1.776, -0.317], [10.768, 4.441, -0.317], [12.307, 7.105, -0.317], [3.077, 1.776, -0.317], [4.615, 4.441, -0.317], [6.153, 7.105, -0.317], [0.0, 0.0, 0.307], [1.538, 2.664, 0.307], [3.077, 5.329, 0.307], [3.077, 0.0, 0.307], [4.615, 2.664, 0.307], [6.153, 5.329, 0.307], [6.153, 0.0, 0.307], [7.692, 2.664, 0.307], [9.23, 5.329, 0.307], [0.0, 0.0, 2.2], [1.538, 2.664, 2.2], [3.077, 5.329, 2.2], [3.077, 0.0, 2.2], [4.615, 2.664, 2.2], [6.153, 5.329, 2.2], [6.153, 0.0, 2.2], [7.692, 2.664, 2.2], [9.23, 5.329, 2.2], [6.153, 1.776, 2.831], [7.692, 4.441, 2.831], [9.23, 7.105, 2.831], [9.23, 1.776, 2.831], [10.768, 4.441, 2.831], [12.307, 7.105, 2.831], [3.077, 1.776, 2.831], [4.615, 4.441, 2.831], [6.153, 7.105, 2.831], [6.144, 1.768, 4.707], [7.69, 4.444, 4.708], [9.231, 7.104, 4.731], [9.234, 1.77, 4.708], [10.781, 4.446, 4.73], [12.306, 7.088, 4.728], [3.078, 1.775, 4.731], [4.602, 4.445, 4.728], [6.156, 7.104, 4.73], [7.689, 0.879, 5.313], [9.234, 3.552, 5.314], [10.761, 6.221, 5.382], [1.531, 0.892, 5.349], [3.077, 3.542, 5.382], [4.626, 6.221, 5.38], [4.621, 0.89, 5.354], [6.146, 3.55, 5.313], [7.693, 6.205, 5.348], [7.681, 0.88, 7.174], [6.144, 3.542, 7.173], [9.233, 3.552, 7.176], [1.569, 0.877, 7.252], [7.7, 6.245, 7.252], [4.578, 0.864, 7.263], [4.589, 6.198, 7.303], [3.079, 3.587, 7.314], [10.802, 6.198, 7.314], [7.687, 2.658, 7.75], [7.684, 7.986, 7.826], [3.083, 5.33, 7.874], [9.212, 0.032, 7.884], [9.22, 5.3, 7.886], [6.176, 5.292, 7.884], [10.74, 2.667, 7.885], [6.162, 0.022, 7.892], [4.641, 2.656, 7.891], [7.692, 2.658, 9.609], [8.989, 0.455, 9.72], [6.432, 4.883, 9.718], [10.335, 2.715, 9.755], [9.066, 4.923, 9.758], [6.316, 0.404, 9.763], [5.043, 2.602, 9.763], [7.49, 7.869, 10.372], [3.297, 5.452, 10.412], [8.784, 0.751, 12.79], [6.583, 4.563, 12.79], [9.99, 6.657, 12.864], [3.068, 2.652, 12.865], [5.963, 1.663, 13.892], [9.406, 3.65, 13.893], [3.633, 5.648, 13.748], [7.12, 7.659, 13.742], [4.212, 0.652, 15.415], [7.684, 2.657, 15.499], [11.155, 4.661, 15.415], [5.377, 6.654, 15.302], [4.793, 3.674, 16.18], [8.243, 5.667, 16.18], [11.734, 7.64, 16.18], [1.34, 1.637, 16.18], [4.223, 0.654, 18.863], [7.67, 2.643, 18.859], [11.134, 4.644, 18.844], [5.381, 6.651, 18.862], [4.788, 3.663, 19.674], [8.254, 5.649, 19.666], [11.726, 7.632, 19.674], [1.334, 1.647, 19.666], [3.04, 2.662, 21.273], [6.529, 4.677, 21.286], [9.983, 6.622, 21.273], [8.858, 0.641, 21.286], [3.642, 5.648, 22.074], [7.16, 7.681, 22.176], [5.931, 1.642, 22.114], [9.371, 3.628, 22.086]]}, "structure_relaxed_in_r2scan": {"lattice_angstrom": [[9.23, 0.0, 0.0], [4.615, 7.993, 0.0], [4.482, 2.583, 38.063]], "species": ["Sr", "Sr", "Sr", "Sr", "Ge", "Ge", "Ge", "Ge", "Si", "Si", "Si", "Si", "Si", "Si", "Si", "Si", "Si", "C", "C", "C", "C", "C", "C", "C", "C", "C", "Si", "Si", "Si", "Si", "Si", "Si", "Si", "Si", "Si", "C", "C", "C", "C", "C", "C", "C", "C", "C", "Si", "Si", "Si", "Si", "Si", "Si", "Si", "Si", "Si", "C", "C", "C", "C", "C", "C", "C", "C", "C", "Si", "Si", "Si", "Si", "Si", "Si", "Si", "Si", "Si", "C", "C", "C", "C", "C", "C", "C", "C", "C", "Si", "Si", "Si", "Si", "Si", "Si", "Si", "Si", "Si", "C", "C", "C", "C", "C", "C", "C", "C", "C", "Si", "Si", "Si", "Si", "Si", "Si", "Si", "Si", "Si", "C", "C", "C", "C", "C", "C", "C", "C", "C", "Si", "Si", "Si", "Si", "Si", "Si", "Si", "Si", "Si", "C", "C", "C", "C", "C", "C", "C", "C", "C", "Si", "Si", "Si", "Si", "Si", "Si", "Si", "Si", "Si", "C", "C", "C", "C", "C", "C", "C", "C", "C", "Si", "Si", "Si", "Si", "Si", "Si", "Si", "Sr", "Sr", "Sr", "Sr", "Sr", "Sr", "Ge", "Ge", "Ge", "Ge", "Ge", "Ge", "Ge", "Ge", "Sr", "Sr", "Sr", "Sr", "Sr", "Sr", "Sr", "Sr", "Ge", "Ge", "Ge", "Ge", "Ge", "Ge", "Ge", "Ge", "Sr", "Sr", "Sr", "Sr"], "cartesian_positions_angstrom": [[8.962, 6.021, -13.352], [2.001, 2.09, -13.352], [5.589, 3.89, -13.315], [7.7, 0.234, -13.313], [5.954, 6.992, -12.953], [2.876, 5.215, -12.448], [8.429, 3.092, -12.587], [4.67, 0.922, -12.321], [6.117, 7.085, -10.552], [12.31, 7.0, -10.398], [4.526, 4.497, -10.398], [6.088, 1.739, -10.412], [7.74, 4.376, -10.468], [9.198, 1.852, -10.468], [10.806, 4.463, -10.406], [9.257, 7.199, -10.31], [3.17, 1.754, -10.31], [7.684, 0.866, -9.881], [6.13, 3.558, -9.88], [7.698, 6.212, -9.898], [1.536, 0.897, -9.898], [3.08, 3.532, -9.714], [10.751, 6.231, -9.713], [4.635, 6.229, -9.729], [9.261, 3.572, -9.722], [4.635, 0.9, -9.554], [6.143, 3.554, -7.916], [7.687, 0.878, -7.916], [7.697, 6.211, -7.921], [1.535, 0.897, -7.921], [3.08, 3.545, -7.838], [10.763, 6.225, -7.838], [4.624, 6.223, -7.871], [9.245, 3.562, -7.856], [4.626, 0.895, -7.746], [7.686, 2.662, -7.29], [9.231, 0.013, -7.279], [6.164, 5.324, -7.279], [3.079, 5.331, -7.245], [7.672, 7.982, -7.26], [4.625, 2.684, -7.213], [10.79, 7.993, -7.213], [9.222, 5.336, -7.243], [1.54, 2.654, -7.243], [0.002, 0.007, -5.365], [1.539, 2.658, -5.348], [3.078, 5.33, -5.348], [3.062, -0.008, -5.352], [4.621, 2.677, -5.332], [6.161, 5.327, -5.365], [6.168, -0.0, -5.332], [7.688, 2.663, -5.367], [9.224, 5.333, -5.348], [7.699, 0.893, -4.723], [9.228, 3.552, -4.732], [10.768, 6.215, -4.719], [1.536, 0.887, -4.722], [3.075, 3.554, -4.719], [4.62, 6.22, -4.736], [4.612, 0.886, -4.729], [6.16, 3.557, -4.723], [7.689, 6.216, -4.722], [7.692, 0.888, -2.831], [9.23, 3.553, -2.831], [10.768, 6.217, -2.831], [1.538, 0.888, -2.831], [3.077, 3.553, -2.831], [4.615, 6.217, -2.831], [4.615, 0.888, -2.831], [6.153, 3.553, -2.831], [7.692, 6.217, -2.831], [6.153, 1.776, -2.204], [7.692, 4.441, -2.204], [9.23, 7.105, -2.204], [9.23, 1.776, -2.204], [10.768, 4.441, -2.204], [12.307, 7.105, -2.204], [3.077, 1.776, -2.204], [4.615, 4.441, -2.204], [6.153, 7.105, -2.204], [6.153, 1.776, -0.317], [7.692, 4.441, -0.317], [9.23, 7.105, -0.317], [9.23, 1.776, -0.317], [10.768, 4.441, -0.317], [12.307, 7.105, -0.317], [3.077, 1.776, -0.317], [4.615, 4.441, -0.317], [6.153, 7.105, -0.317], [0.0, 0.0, 0.307], [1.538, 2.664, 0.307], [3.077, 5.329, 0.307], [3.077, 0.0, 0.307], [4.615, 2.664, 0.307], [6.153, 5.329, 0.307], [6.153, 0.0, 0.307], [7.692, 2.664, 0.307], [9.23, 5.329, 0.307], [0.0, 0.0, 2.2], [1.538, 2.664, 2.2], [3.077, 5.329, 2.2], [3.077, 0.0, 2.2], [4.615, 2.664, 2.2], [6.153, 5.329, 2.2], [6.153, 0.0, 2.2], [7.692, 2.664, 2.2], [9.23, 5.329, 2.2], [6.153, 1.776, 2.831], [7.692, 4.441, 2.831], [9.23, 7.105, 2.831], [9.23, 1.776, 2.831], [10.768, 4.441, 2.831], [12.307, 7.105, 2.831], [3.077, 1.776, 2.831], [4.615, 4.441, 2.831], [6.153, 7.105, 2.831], [6.142, 1.77, 4.706], [7.692, 4.448, 4.708], [9.23, 7.105, 4.734], [9.236, 1.772, 4.708], [10.78, 4.448, 4.734], [12.304, 7.091, 4.73], [3.077, 1.776, 4.734], [4.601, 4.446, 4.73], [6.156, 7.106, 4.732], [7.688, 0.882, 5.303], [9.234, 3.555, 5.31], [10.758, 6.222, 5.387], [1.53, 0.894, 5.35], [3.076, 3.541, 5.387], [4.625, 6.223, 5.378], [4.621, 0.891, 5.356], [6.146, 3.553, 5.304], [7.692, 6.207, 5.35], [7.679, 0.882, 7.159], [6.142, 3.544, 7.16], [9.239, 3.558, 7.172], [1.57, 0.881, 7.254], [7.702, 6.248, 7.254], [4.584, 0.87, 7.268], [4.58, 6.197, 7.302], [3.077, 3.587, 7.325], [10.799, 6.2, 7.325], [7.69, 2.663, 7.714], [7.686, 7.99, 7.828], [3.08, 5.33, 7.88], [9.209, 0.037, 7.866], [9.212, 5.296, 7.898], [6.174, 5.292, 7.865], [10.731, 2.665, 7.898], [6.17, 0.032, 7.899], [4.651, 2.663, 7.899], [7.688, 2.661, 9.559], [8.997, 0.404, 9.702], [6.388, 4.924, 9.702], [10.372, 2.711, 9.786], [9.074, 4.963, 9.786], [6.314, 0.362, 9.788], [5.009, 2.622, 9.788], [7.522, 7.894, 10.389], [3.253, 5.43, 10.43], [8.792, 0.734, 12.79], [6.572, 4.58, 12.789], [9.989, 6.654, 12.875], [3.067, 2.656, 12.875], [5.96, 1.663, 13.868], [9.402, 3.649, 13.867], [3.628, 5.645, 13.741], [7.121, 7.661, 13.732], [4.206, 0.65, 15.406], [7.681, 2.656, 15.487], [11.154, 4.661, 15.406], [5.376, 6.654, 15.296], [4.796, 3.67, 16.164], [8.246, 5.662, 16.165], [11.732, 7.643, 16.164], [1.337, 1.642, 16.165], [4.222, 0.658, 18.818], [7.668, 2.648, 18.813], [11.137, 4.651, 18.794], [5.38, 6.656, 18.805], [4.789, 3.666, 19.648], [8.254, 5.65, 19.647], [11.725, 7.639, 19.648], [1.331, 1.654, 19.648], [3.054, 2.653, 21.256], [6.525, 4.671, 21.266], [9.98, 6.644, 21.256], [8.848, 0.647, 21.266], [3.643, 5.653, 22.043], [7.148, 7.676, 22.131], [5.936, 1.648, 22.074], [9.384, 3.639, 22.022]]}}], "notes_on_the_results": {"notes": ["the search could add or remove atoms at the chemical potentials given, as if from a reservoir, and the interface energy includes what that gained; had the two crystals been their only source, with pure elements left over, the same cells would give 2.12 J/m², or less if those elements reacted in turn"]}, "run_times": ["structure search with the learned potential PET-MAD (193 atoms): 932 s on 16 vCPUs (AMD EPYC).", "r²SCAN relaxation in our DFT code (193 atoms): 174 s on 16 vCPUs (Intel Xeon).", "r²SCAN single point in our DFT code (193 atoms): 1,466 s on 16 vCPUs (Intel Xeon)."]}